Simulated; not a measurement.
{"formula": "ScNi2Al3", "space_group": "P6/mmm", "property": "electric field gradients and quadrupole couplings", "method": {"name": "r²SCAN", "program": "our DFT code", "known_error": "In our tests on 74 crystals, 83 quadrupole couplings of various elements lay typically 10% from the measured ones, and within 25% four times in five, though small ones can be far off."}, "notes": ["The gradients are for atoms at rest. Vzz is the tensor's principal value of largest size. A coupling is the size of eQVzz/h, for the isotope's tabulated quadrupole moment Q (Stone, IAEA, INDC(NDS)-0833, 2021). A site's number counts its element's sites in the structure's order.", "The gradient at Ni is less sure than the known error says. In our repeats of gradients over 0.3 × 10²¹ V/m² that passed our other checks, our DFT code's and VASP's sizes differed by over a quarter at 17 of 48 sites of Ni and 12 of 44 of Ir, against 4% of all others."], "caution": "Some of these results are doubtful; see the notes after them.", "values": {"sites": {"Sc1": {"Vzz_1e21_V_per_m2": 7.59, "asymmetry": 0.0, "isotope": "45Sc", "quadrupole_coupling_size_MHz": 40.4, "highest_NQR_line_MHz": 8.65}, "Sc2": {"Vzz_1e21_V_per_m2": 0.68, "asymmetry": 0.0, "isotope": "45Sc", "quadrupole_coupling_size_MHz": 3.61, "highest_NQR_line_MHz": 0.774}, "Ni": {"Vzz_1e21_V_per_m2": 0.8, "asymmetry": 0.3, "isotope": "61Ni", "quadrupole_coupling_size_MHz": 3.12, "highest_NQR_line_MHz": 1.58}, "Al1": {"Vzz_1e21_V_per_m2": 2.32, "asymmetry": 0.49, "Vzz_axis": "along c", "isotope": "27Al", "quadrupole_coupling_size_MHz": 8.21, "highest_NQR_line_MHz": 2.36}, "Al2": {"Vzz_1e21_V_per_m2": 2.92, "asymmetry": 0.58, "Vzz_axis": "at right angles to c", "isotope": "27Al", "quadrupole_coupling_size_MHz": 10.3, "highest_NQR_line_MHz": 2.93}}}, "structure": {"cell": {"a": 8.73, "c": 4.028}, "sites": [["Sc", "1a", 0, 0, 0], ["Sc", "2d", "1/3", "2/3", 0.5], ["Ni", "6l", 0.1786, 0.3572, 0], ["Al", "3f", 0.5, 0, 0], ["Al", "6k", 0.3005, 0, 0.5]], "relaxed_in": "r²SCAN", "starting_structure": "a guess, made by putting other elements into another crystal's structure, and relaxing or resizing it with learned potentials"}, "ground_state": {"method": "r²SCAN", "program": "our DFT code", "energy_above_hull_meV_per_atom": 31, "magnetic_order": "none"}, "notes_on_the_results": {"notes": ["By Löwdin's projections, Al1's p orbital along the axis of Vzz holds 0.73 electrons, and the two across it 0.92 each on average; Al2's p orbital along the axis of Vzz holds 0.78 electrons, and the two across it 0.89 each on average. These counts move charge from anions to cations, so they compare only between sites with like neighbours, and to about 0.03 electron. In our tests an imbalance of under 0.2 electron followed the gradient poorly.", "At Sc1, Sc2 and Ni, a coarser mesh of k-points may change the gradient by up to a quarter, or by 0.04 × 10²¹ V/m² where it is small."]}, "run_times": {"this_property": ["Our DFT code, r²SCAN single point with electric field gradients (18 atoms, 1,024 k-points): 15 s on 16 vCPUs (AMD EPYC).", "Our DFT code, r²SCAN single point with electric field gradients (18 atoms, 432 k-points): 24 s on 4 vCPUs (AMD EPYC).", "Our DFT code, r²SCAN single point (18 atoms, 432 k-points): 37 s on 4 vCPUs (AMD EPYC).", "Together these used 8.1 vCPU-minutes."]}}